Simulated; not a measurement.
{"formula": "Cs2AgNbSe4", "space_group": "Fddd", "property": "core-level binding energy in X-ray photoemission", "of": {"line": "Nb 3d5/2"}, "method": {"name": "HSE06 without the valence electrons' spin–orbit coupling, with a core electron taken out of one atom in a supercell of 48 atoms, and the valence electrons relaxed (ΔSCF)", "program": "dft", "known_error": "In our tests without moments, this calculation in HSE06 put 15 measured lines of elements past Ti too low by 0.4 to 2.8 eV, so only differences between one element's crystals should be set against measurements."}, "notes": ["The hole leaves the supercell charged. The DFT code adds 0.39 eV for its periodic images, with the electrons' permittivity of 3.9 to 5.1 that it gives in r²SCAN.", "Counted from the valence band's top, an energy tells as much of that top as of the atom's charge, and a spectrum that is counted from the Fermi level would lie higher.", "The energies are the calculation's own, with no measured line to set their scale. In the supercell, the DFT code's search for a lower state of the electrons was off. Satellites, vibrations and surfaces are left out.", "The remaining notes are on the crystal's structure and ground state.", "r²SCAN+rVV10 puts Cu's and Ag's filled d levels too high, so such a compound's gap is typically 0.6 to 1.1 eV too narrow, and can close."], "values": {"binding_energy_from_the_valence_band_top_eV": 202.8, "counted_from": "the valence band's top"}, "structure": {"origin_choice": 2, "cell": {"a": 6.097, "b": 14.423, "c": 25.071}, "sites": [["Cs", "16g", 0.125, 0.125, 0.4442], ["Ag", "8a", 0.125, 0.125, 0.125], ["Nb", "8b", 0.125, 0.125, 0.625], ["Se", "32h", 0.0965, 0.2761, 0.9316]], "relaxed_in": "r²SCAN+rVV10", "starting_structure": "a measured one from the Crystallography Open Database"}, "ground_state": {"method": "r²SCAN+rVV10", "program": "dft", "energy_above_hull_meV_per_atom": 0, "magnetic_order": "none"}, "notes_on_the_results": {"notes": ["The same calculation in plain r²SCAN gives 204.38 eV. Part of that difference is the core's own, and alike in all of the element's crystals.", "The energies include +0.08 eV, by which a finer search of the k-points moves their zero in the ground state's own functional."]}, "run_times": {"this_property": ["HSE06 single point (16 atoms, 12 k-points): 24 s on 16 vCPUs (AMD EPYC).", "r²SCAN DFPT permittivity and Born charges with their ground state (16 atoms, 40 k-points, further k-points of its own for the field's response): 28 s on 16 vCPUs (AMD EPYC).", "pydefect, image-charge correction: 2 s on 4 vCPUs (AMD EPYC).", "HSE06 ΔSCF core-level binding energy from a ground state and a spin-polarised core-hole run (48 atoms, 4 k-points): 24 min on 32 vCPUs (Intel Xeon).", "r²SCAN+rVV10 single point (16 atoms, 12 k-points): 14 s on 4 vCPUs (AMD EPYC).", "r²SCAN single point (16 atoms, 12 k-points): 11 s on 4 vCPUs (AMD EPYC).", "r²SCAN ΔSCF core-level binding energy from a ground state and a spin-polarised core-hole run (48 atoms, 4 k-points): 2.7 min on 16 vCPUs (AMD EPYC).", "Together these used 14 vCPU-hours."]}}